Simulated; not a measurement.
{"formula": "BaIn2P2", "space_group": "P6_3/mmc", "property": "Bader charges", "method": {"name": "r²SCAN+rVV10, with Bader's analysis of the density", "program": "our DFT code", "known_error": "In our tests on over 100 crystals, our DFT code's and VASP's mean charges of an element differed by 0.01 e in the median, and by about 0.3 e at most, in perchlorates, where our DFT code's match a calculation with all the electrons."}, "notes": ["A Bader charge is not an oxidation state: in a salt it's usually smaller, and in an alloy it also counts how the atoms share the space.", "Our own script averages the atoms' charges, and gives any maximum of the density on a bond between two like atoms of a non-metal or metalloid to those atoms."], "caution": "The crystal's structure or ground state is in some doubt; see the notes after the results.", "structure": {"cell": {"a": 4.177, "c": 18.349}, "sites": [["Ba", "2a", 0, 0, 0], ["In", "4f", "1/3", "2/3", 0.1743], ["P", "4f", "1/3", "2/3", 0.6148]], "relaxed_in": "r²SCAN+rVV10", "starting_structure": "a guess, made by putting other elements into another crystal's structure, and relaxing or resizing it with learned potentials"}, "values": {"mean_charges_e": {"Ba": 1.31, "In": 0.63, "P": -1.29}, "mean_basin_volumes_Å3": {"Ba": 26.5, "In": 25.7, "P": 30.4}}, "ground_state": {"method": "r²SCAN+rVV10", "program": "our DFT code", "energy_above_hull_meV_per_atom": 6, "magnetic_order": "none"}, "notes_on_the_results": {"notes": ["The remaining notes are on the crystal's structure and ground state.", "The crystal lies 6 meV per atom above another structure of this formula, a measured one (COD 2017325) in space group P2_1/m.", "At its size, the gap in r²SCAN+rVV10 is typically 20 to 40% too narrow, by our tests, and can be under half the real one."]}, "run_times": {"this_property": ["Our DFT code, r²SCAN+rVV10 single point with Bader charges (10 atoms, 162 k-points): 17 s on 4 vCPUs (AMD EPYC)."]}}